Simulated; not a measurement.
{"material": "amorphous SiO₂/largely crystalline HfO₂ with an oxide layer of 75% Ta and 25% Dy", "family": "dipole layers between amorphous silica and largely crystalline hafnia", "design": {"dopant": "Dy", "codopant": "Ta", "share": 75}, "added_cations_1e14_per_cm2": {"Dy": 1.81, "Ta": 5.44}, "method": "Learned potentials made this structure. NEP89 quenched the two films, and PET-MAD relaxed them, and then, with every mass set to 25 u, melted the middle of the stack at 5000 K, held it at 3200 K for 4.5 ps, cooled it to 1400 K in 9 ps and then to 100 K, and relaxed it. r²SCAN in our DFT code at 500 eV (PAW, Γ point, dipole correction) then relaxed it for up to 12 steps, towards 0.12 eV/Å. Atoms tagged 0 stayed where the potentials put them, and those tagged 2 moved as one body. The undoped stacks' and crystalline oxides' values were calculated beforehand in our DFT code, with the same PAW files. A threshold shift is the vacuum step of a blank, which is the same stack with a layer of HfO₂, less this stack's. The learned potential is poor for open 4f shells, so it melted Y in place of Dy, and only the DFT relaxation tells the two apart. There Dy is trivalent, with its 4f electrons held in the core, so their levels are left out of the gap.", "check_against_measurements": "This method missed its check: for six elements, differences between mean shifts were 0.32 V off, where 0.25 was allowed and predicting no change gives 0.44. That supports a large change's direction, and not its size. The other quantities are unchecked. Measured with Dy alone, in other stacks: about −0.25 V from a 1 nm cap, of which an unknown share reached the interface (Van Elshocht et al., Journal of Vacuum Science and Technology B 27, 209, 2009).", "limits": "There is no silicon channel, gate metal or fixed charge, and the layer was put at the interface by hand. The potentials have no explicit long-range electrostatics. PET-MAD's energies favour large dipoles more than r²SCAN's do, so it probably exaggerates differences between layers. The slab's free faces can set its gap. The melt's height is fixed by an assumed volume for each oxide, which the added thickness mostly repeats.", "note": "This is one small glass. Its step scatters from glass to glass by 0.6 to 1.2 V, depending on the layer, so only the mean of many is a prediction. A state's shares are as our DFT code divides it among the atoms, and another division would give other shares.", "caution": "Some of these results are doubtful; see the notes after them.", "zero_of_the_shifts": "The blank only adds HfO₂ to HfO₂, which should shift nothing, yet its vacuum step lies 0.26 ± 0.05 V from that of the stack with no layer, for an unknown cause. So the zero of these shifts is unsure by about that much, and those from the blank were mostly more negative than the measured ones. This layer's mean shift is negative from the blank and positive from the stack with no layer, so the calculation doesn't show which way it moves a threshold.", "threshold_shift_of_all_cells_V": {"mean": -0.129, "standard_error": 0.079, "cells": 127, "mean_from_the_stack_with_no_layer": 0.136}, "r2SCAN": {"vacuum_step_hafnia_less_silica_eV": -0.436, "slab_gap_eV": 3.966, "highest_filled_state_shares": {"Si": 0.0, "O": 0.96, "Hf": 0.04, "Ta": 0.01, "Dy": 0.0}, "lowest_empty_state_shares": {"Si": 0.0, "O": 0.38, "Hf": 0.2, "Ta": 0.41, "Dy": 0.01}, "threshold_shift_V": 0.04, "largest_force_left_eV_per_angstrom": 0.081, "dopants": {"Dy": {"effective_coordination_number": 6.5, "oxygen_bond_angstrom": 2.327, "share_of_its_oxygens_on_Si": 0.21, "share_of_its_oxygens_on_Hf": 0.79}, "Ta": {"effective_coordination_number": 5.13, "oxygen_bond_angstrom": 1.946, "share_of_its_oxygens_on_Si": 0.21, "share_of_its_oxygens_on_Hf": 0.61}}, "Si_O_Si_bridges": 44, "oxygens_on_one_Si": 8, "O_O_bonds": 0}, "structure_from_the_learned_potentials": {"cell_angstrom": [10.5, 10.5, 31.0], "elements": "Si O O Si Si Si Si O O Si Si O Si O O O O O O Si O O Si O O O O Si O Si O Si O O O O O O Si O O O Si O Si O Si Si O Si O Si Si O O Si O O O O O O O Si O Si O O O O O O O O O O Hf O O O O O O Hf Hf O Hf Hf Hf Hf O Hf O O Hf Hf Hf O O O O O O Hf Hf O O O O O O O Hf O O Hf O O O O O Hf O Hf O O O O O O O Hf O Hf O Hf Hf O O O Hf O Hf Hf O O O Ta O O O O O O Dy O O Ta O O O O Ta Ta O Ta Dy O O Ta", "tags": "11100111110010101000110110011010100010101011100001110010100110110111010111121121121111111211121121112122112111212211122121112212122112112111221111111111111111111111111111", "positions_angstrom": [[0.375, 0.47, 11.335], [2.965, 4.32, 15.266], [3.269, 8.036, 11.956], [3.596, 3.694, 6.797], [5.059, 10.08, 8.617], [6.656, 4.632, 10.429], [1.704, 4.863, 14.433], [10.105, 10.04, 12.407], [0.177, 2.031, 11.619], [2.051, 6.959, 12.063], [6.963, 6.134, 8.384], [6.933, 4.547, 8.675], [9.7, 8.471, 12.36], [4.485, 0.013, 5.406], [5.317, 6.42, 18.808], [4.47, 0.942, 7.92], [1.969, 0.29, 11.539], [0.477, 1.61, 8.064], [4.698, 9.013, 7.469], [1.615, 8.083, 7.256], [3.484, 3.48, 19.127], [10.319, 5.935, 9.483], [4.222, 6.594, 6.75], [0.092, 4.6, 11.562], [7.684, 3.526, 10.937], [10.227, 4.294, 7.406], [6.672, 10.283, 8.783], [4.466, 9.031, 11.453], [3.462, 2.199, 13.036], [5.058, 1.201, 6.403], [6.775, 5.634, 16.078], [3.952, 9.093, 6.005], [10.206, 0.05, 9.929], [4.401, 7.62, 5.469], [2.312, 8.982, 6.046], [0.42, 6.954, 7.183], [2.158, 6.048, 13.409], [8.428, 6.353, 7.682], [4.517, 3.053, 9.741], [5.656, 6.439, 7.492], [0.584, 7.668, 12.098], [4.059, 3.789, 8.344], [3.315, 1.174, 11.779], [3.383, 2.155, 10.472], [7.388, 2.066, 10.312], [4.502, 2.638, 5.953], [7.608, 0.792, 7.884], [0.862, 3.185, 7.881], [8.03, 2.126, 8.756], [7.093, 7.477, 11.02], [7.436, 8.674, 16.586], [0.913, 5.032, 10.249], [9.959, 5.845, 7.922], [2.048, 3.235, 6.78], [8.558, 8.097, 11.279], [10.395, 0.1, 8.317], [6.832, 7.365, 9.436], [1.39, 3.783, 9.307], [3.802, 5.15, 6.148], [4.333, 9.429, 9.885], [4.408, 0.012, 12.104], [8.996, 0.065, 7.455], [1.06, 3.559, 13.698], [4.647, 2.507, 14.097], [0.916, 9.347, 8.056], [10.477, 3.335, 12.521], [5.797, 2.028, 9.927], [5.91, 8.333, 11.724], [6.688, 1.162, 6.568], [2.132, 5.97, 10.767], [2.917, 7.122, 7.664], [5.073, 4.331, 10.622], [2.143, 10.149, 19.227], [10.297, 5.512, 20.617], [9.516, 3.385, 17.496], [6.765, 0.257, 25.594], [5.555, 2.953, 19.396], [10.35, 9.995, 16.142], [8.695, 6.033, 23.954], [7.863, 7.371, 19.287], [3.769, 10.436, 21.396], [9.959, 3.993, 23.212], [9.419, 0.686, 18.161], [8.354, 1.043, 19.874], [8.125, 1.73, 16.798], [7.254, 2.414, 18.459], [6.412, 8.254, 18.308], [5.384, 6.538, 20.946], [0.191, 2.349, 22.211], [5.292, 5.834, 24.463], [9.106, 7.502, 21.792], [5.594, 2.354, 22.712], [2.43, 7.072, 18.87], [3.605, 9.425, 24.422], [5.743, 10.0, 20.936], [10.341, 5.938, 22.653], [7.631, 7.612, 23.247], [3.59, 7.7, 22.043], [5.246, 4.02, 14.188], [2.214, 0.577, 16.74], [6.677, 4.835, 25.437], [4.769, 4.188, 17.331], [0.397, 7.534, 23.718], [5.525, 9.876, 24.403], [1.084, 6.754, 17.136], [9.201, 10.156, 20.924], [7.439, 2.7, 23.504], [6.255, 6.036, 22.711], [6.433, 1.632, 20.787], [3.603, 5.526, 20.683], [2.017, 2.496, 23.338], [6.0, 4.529, 20.432], [2.769, 0.568, 23.166], [6.09, 7.904, 24.574], [0.608, 5.362, 15.528], [9.775, 7.353, 19.76], [4.083, 2.543, 21.334], [6.41, 0.289, 22.786], [4.651, 4.12, 23.44], [4.285, 1.249, 18.566], [3.538, 6.565, 24.965], [2.903, 4.128, 22.247], [1.512, 3.408, 20.856], [2.714, 8.5, 20.297], [8.573, 9.291, 23.865], [9.917, 0.825, 23.309], [1.194, 2.002, 18.595], [8.93, 2.42, 25.543], [1.914, 8.047, 15.798], [1.866, 5.659, 22.931], [4.485, 1.311, 23.99], [0.106, 3.984, 19.138], [5.977, 1.694, 13.626], [8.207, 0.949, 24.424], [6.449, 8.32, 21.733], [10.216, 9.318, 22.544], [8.331, 4.076, 24.638], [0.315, 8.525, 18.283], [1.42, 0.85, 21.483], [6.87, 10.018, 19.254], [2.488, 7.692, 23.721], [1.484, 9.623, 23.47], [2.665, 1.586, 20.018], [4.586, 0.341, 16.681], [8.97, 8.203, 13.778], [4.091, 9.782, 14.953], [6.46, 0.702, 16.591], [3.643, 5.423, 18.65], [9.702, 7.28, 16.164], [4.647, 8.807, 17.216], [7.028, 5.891, 11.391], [4.818, 8.496, 19.867], [1.764, 4.79, 17.966], [4.202, 2.013, 15.571], [2.696, 2.882, 16.993], [0.868, 8.243, 21.034], [9.526, 2.61, 20.481], [8.977, 8.858, 15.562], [9.041, 3.193, 13.195], [3.631, 6.322, 16.793], [4.727, 6.858, 14.599], [8.409, 0.402, 14.683], [3.763, 8.108, 15.639], [0.79, 10.48, 17.807], [9.995, 5.864, 18.22], [7.832, 1.753, 13.571], [8.9, 5.028, 16.21], [7.796, 1.177, 11.634], [7.867, 2.956, 15.289], [5.035, 5.231, 15.639]]}, "structure_after_r2SCAN": {"cell_angstrom": [10.5, 10.5, 31.0], "elements": "Si O O Si Si Si Si O O Si Si O Si O O O O O O Si O O Si O O O O Si O Si O Si O O O O O O Si O O O Si O Si O Si Si O Si O Si Si O O Si O O O O O O O Si O Si O O O O O O O O O O Hf O O O O O O Hf Hf O Hf Hf Hf Hf O Hf O O Hf Hf Hf O O O O O O Hf Hf O O O O O O O Hf O O Hf O O O O O Hf O Hf O O O O O O O Hf O Hf O Hf Hf O O O Hf O Hf Hf O O O Ta O O O O O O Dy O O Ta O O O O Ta Ta O Ta Dy O O Ta", "tags": "11100111110010101000110110011010100010101011100001110010100110110111010111121121121111111211121121112122112111212211122121112212122112112111221111111111111111111111111111", "positions_angstrom": [[0.322, 0.437, 11.334], [2.835, 4.221, 15.304], [3.226, 7.99, 11.95], [3.596, 3.694, 6.797], [5.059, 10.08, 8.617], [6.644, 4.622, 10.426], [1.605, 4.808, 14.457], [10.065, 10.009, 12.417], [0.109, 1.994, 11.611], [2.006, 6.916, 12.108], [6.963, 6.134, 8.384], [6.933, 4.547, 8.675], [9.662, 8.438, 12.375], [4.485, 0.013, 5.406], [5.135, 6.276, 18.837], [4.47, 0.942, 7.92], [1.918, 0.266, 11.5], [0.477, 1.61, 8.064], [4.698, 9.013, 7.469], [1.615, 8.083, 7.256], [3.296, 3.348, 19.176], [10.332, 5.947, 9.477], [4.222, 6.594, 6.75], [-0.042, 4.545, 11.516], [7.665, 3.512, 10.94], [10.227, 4.294, 7.406], [6.672, 10.283, 8.783], [4.421, 8.994, 11.449], [3.381, 2.155, 13.023], [5.058, 1.201, 6.403], [6.626, 5.502, 16.189], [3.952, 9.093, 6.005], [10.17, 0.026, 9.92], [4.401, 7.62, 5.469], [2.312, 8.982, 6.046], [0.42, 6.954, 7.183], [2.082, 6.042, 13.485], [8.428, 6.353, 7.682], [4.503, 3.042, 9.741], [5.656, 6.439, 7.492], [0.546, 7.637, 12.111], [4.059, 3.789, 8.344], [3.264, 1.138, 11.76], [3.374, 2.125, 10.458], [7.372, 2.052, 10.312], [4.502, 2.638, 5.953], [7.608, 0.792, 7.884], [0.862, 3.185, 7.881], [8.03, 2.126, 8.756], [7.066, 7.465, 11.021], [7.28, 8.551, 16.616], [0.866, 4.998, 10.267], [9.959, 5.845, 7.922], [2.048, 3.235, 6.78], [8.525, 8.097, 11.278], [10.395, 0.1, 8.317], [6.823, 7.36, 9.436], [1.39, 3.783, 9.307], [3.802, 5.15, 6.148], [4.328, 9.422, 9.882], [4.34, -0.033, 12.113], [8.996, 0.065, 7.455], [1.001, 3.546, 13.637], [4.546, 2.413, 14.117], [0.916, 9.347, 8.056], [10.381, 3.296, 12.506], [5.786, 2.023, 9.91], [5.868, 8.301, 11.723], [6.688, 1.162, 6.568], [2.09, 5.889, 10.847], [2.917, 7.122, 7.664], [5.062, 4.314, 10.623], [1.959, 10.015, 19.253], [10.105, 5.352, 20.643], [9.346, 3.254, 17.516], [6.566, 0.091, 25.619], [5.378, 2.809, 19.419], [10.19, 9.854, 16.168], [8.496, 5.868, 23.979], [7.68, 7.23, 19.327], [3.573, 10.267, 21.414], [9.76, 3.827, 23.238], [9.236, 0.544, 18.178], [8.163, 0.89, 19.888], [7.971, 1.623, 16.822], [7.077, 2.274, 18.482], [6.244, 8.103, 18.324], [5.212, 6.391, 20.963], [-0.009, 2.186, 22.239], [5.094, 5.668, 24.489], [8.911, 7.339, 21.818], [5.393, 2.196, 22.74], [2.25, 6.929, 18.924], [3.407, 9.259, 24.447], [5.555, 9.839, 20.962], [10.138, 5.774, 22.688], [7.433, 7.446, 23.273], [3.382, 7.552, 22.07], [5.13, 3.926, 14.255], [2.042, 0.446, 16.764], [6.478, 4.669, 25.463], [4.58, 4.055, 17.384], [0.198, 7.368, 23.743], [5.326, 9.71, 24.429], [0.927, 6.64, 17.172], [9.005, 10.021, 20.956], [7.24, 2.534, 23.529], [6.046, 5.872, 22.734], [6.247, 1.478, 20.809], [3.439, 5.367, 20.727], [1.818, 2.331, 23.364], [5.827, 4.379, 20.444], [2.57, 0.402, 23.191], [5.892, 7.738, 24.599], [0.476, 5.266, 15.539], [9.595, 7.194, 19.787], [3.887, 2.37, 21.365], [6.212, 0.123, 22.812], [4.452, 3.954, 23.466], [4.085, 1.144, 18.541], [3.34, 6.399, 24.991], [2.707, 3.97, 22.288], [1.326, 3.252, 20.884], [2.524, 8.372, 20.339], [8.375, 9.125, 23.89], [9.719, 0.659, 23.334], [1.019, 1.874, 18.607], [8.731, 2.255, 25.568], [1.748, 7.948, 15.865], [1.667, 5.494, 22.956], [4.287, 1.145, 24.015], [-0.072, 3.839, 19.17], [5.881, 1.618, 13.63], [8.008, 0.783, 24.45], [6.248, 8.162, 21.764], [10.017, 9.158, 22.578], [8.132, 3.91, 24.664], [0.129, 8.388, 18.318], [1.231, 0.7, 21.507], [6.677, 9.863, 19.277], [2.29, 7.526, 23.747], [1.285, 9.458, 23.495], [2.471, 1.45, 20.045], [4.437, 0.219, 16.686], [8.924, 8.122, 13.777], [3.932, 9.651, 14.96], [6.304, 0.596, 16.604], [3.452, 5.28, 18.702], [9.533, 7.157, 16.193], [4.488, 8.692, 17.23], [7.012, 5.88, 11.388], [4.623, 8.349, 19.889], [1.596, 4.651, 17.993], [4.05, 1.884, 15.564], [2.562, 2.754, 17.026], [0.665, 8.101, 21.047], [9.342, 2.452, 20.499], [8.822, 8.738, 15.578], [8.981, 3.123, 13.247], [3.465, 6.208, 16.834], [4.617, 6.746, 14.657], [8.282, 0.304, 14.698], [3.598, 7.988, 15.662], [0.624, 10.353, 17.83], [9.83, 5.723, 18.234], [7.742, 1.682, 13.598], [8.768, 4.915, 16.23], [7.74, 1.148, 11.629], [7.73, 2.851, 15.301], [4.887, 5.13, 15.707]]}, "notes_on_the_results": {"known_limit": "Where our DFT code holds a lanthanide's 4f shell in the core, it uses pslibrary's PAW files with an added f projector. That projector was set by agreement with VASP, so a repeat in VASP isn't wholly independent. "}, "run_times": ["melt and quench of 2 cells with the learned potential PET-MAD, 64 runs (170 atoms): 2,599 to 6,915 s each on 4 vCPUs (AMD EPYC, Intel Xeon).", "r²SCAN relaxation in our DFT code, 128 runs (170 atoms): 125 to 1,267 s each on 16 vCPUs (AMD EPYC, Intel Xeon).", "HSE06 single point in our DFT code, 4 runs (170 atoms): 543 to 1,200 s each on 16 vCPUs (AMD EPYC, Intel Xeon)."]}